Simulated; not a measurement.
{"formula": "Na3AgCl6", "space_group": "P2_1/c", "property": "Bader charges", "method": {"name": "r²SCAN+rVV10, with Bader's analysis of the density", "program": "our DFT code", "known_error": "In our tests on over 100 crystals, our DFT code's and VASP's mean charges of an element differed by 0.01 e in the median, and by about 0.3 e at most, in perchlorates, where our DFT code's match a calculation with all the electrons."}, "notes": ["Sites are numbered by element in the order of the structure's list, and are given only where an element's atoms differ by 0.05 e or more.", "A Bader charge is not an oxidation state: in a salt it's usually smaller, and in an alloy it also counts how the atoms share the space.", "Our own script averages the atoms' charges, and gives any maximum of the density on a bond between two like atoms of a non-metal or metalloid to those atoms."], "caution": "The crystal's structure or ground state is in some doubt; see the notes after the results.", "structure": {"cell": {"a": 6.423, "b": 6.836, "c": 11.623, "beta": 113.81}, "sites": [["Na", "2a", 0, 0, 0], ["Na", "4e", 0.2894, 0.105, 0.7674], ["Ag", "2d", 0.5, 0, 0.5], ["Cl", "4e", 0.1143, 0.0241, 0.2452], ["Cl", "4e", 0.2954, 0.6802, 0.0929], ["Cl", "4e", 0.3972, 0.2068, 0.0673]], "relaxed_in": "r²SCAN+rVV10", "starting_structure": "a calculated one from the Alexandria database"}, "values": {"mean_charges_e": {"Na": 0.89, "Ag": 0.94, "Cl": -0.6}, "charges_of_unlike_sites_e": {"Cl1": -0.76, "Cl2": -0.51, "Cl3": -0.54}, "mean_basin_volumes_Å3": {"Na": 9.4, "Ag": 15.7, "Cl": 31.6}}, "ground_state": {"method": "r²SCAN+rVV10", "program": "our DFT code", "energy_above_hull_meV_per_atom": 62, "magnetic_order": "none"}, "notes_on_the_results": {"notes": ["The remaining notes are on the crystal's structure and ground state.", "At its size, the gap in r²SCAN+rVV10 is typically 20 to 40% too narrow, by our tests, and can be under half the real one."]}, "run_times": {"this_property": ["Our DFT code, r²SCAN+rVV10 single point with Bader charges (20 atoms, 90 k-points): 24 s on 16 vCPUs (Intel Xeon)."]}}